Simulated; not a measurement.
{"series": "Se on C in 4H-SiC", "what_changes": "the dopant's concentration, and with it the shape of its ordered array", "about": "These values are gathered from the members' own records, and the series may have further members that aren't given here. A pair of members is compared in the methods that have both. The methods disagree on it if two put it in opposite orders, each by more than any stated margin, and it's otherwise too close to tell if one is within that margin. Signs are counted likewise. A percentage is null where the mean size is within the margin. Agreement between methods doesn't show that they're right.", "quantities": [{"quantity": "free electrons for each dopant, with holes negative", "methods_and_checks": ["Plane-wave PAW calculations in VASP 6.6.1 (our patched build) of ordered supercells with the undoped lattice, on r²SCAN's structures (with rVV10 in a layered host), with no spin–orbit coupling. Our own script unfolds their bands onto the host's."], "members": [{"member": "1.56% of the C sites (7.6×10²⁰ cm⁻³)", "note": "It takes the site C 2b, beside 4 Si (hexagonal). It lowers its site's symmetry to the point group m. Another site or form lies close, and the other methods might prefer it. In HSE06, r²SCAN, TASK and LAK a band edge isn't well defined.", "HSE06": 0.0, "r²SCAN": 0.0, "TASK": 0.0, "LAK": 0.0}, {"member": "2.78% of the C sites (1.3×10²¹ cm⁻³)", "note": "It takes the site C 2b, beside 4 Si (hexagonal). It lowers its site's symmetry to the point group m. Another site or form lies close, and the other methods might prefer it. In HSE06, r²SCAN, TASK and LAK a band edge isn't well defined.", "HSE06": 0.0, "r²SCAN": 0.0, "TASK": 0.0, "LAK": 0.0}, {"member": "6.25% of the C sites (3.0×10²¹ cm⁻³)", "note": "It takes the site C 2b, beside 4 Si (hexagonal). The dopant's neighbours lie only 2.36 Å from the next dopant's, so this structure and its levels may be peculiar to this array. Another site or form lies close, and the other methods might prefer it. In HSE06, r²SCAN, TASK and LAK a band edge isn't well defined.", "HSE06": 0.0, "r²SCAN": 0.0, "TASK": 0.0, "LAK": 0.0}], "agreement": {"margin": 0.15, "all methods": {"on_each_member's_sign": {"agree": 0, "disagree": 0, "too_close_to_tell": 3}, "on_each_pair's_order": {"agree": 0, "disagree": 0, "too_close_to_tell": 3}}, "r²SCAN against HSE06": {"on_each_member's_sign": {"agree": 0, "disagree": 0, "too_close_to_tell": 3}, "on_each_pair's_order": {"agree": 0, "disagree": 0, "too_close_to_tell": 3}, "mean_difference": 0.0, "mean_absolute_difference_as_percent_of_the_mean_size": null, "mean_absolute_difference_in_changes_between_members_as_percent_of_their_mean_size": null}, "TASK against HSE06": {"on_each_member's_sign": {"agree": 0, "disagree": 0, "too_close_to_tell": 3}, "on_each_pair's_order": {"agree": 0, "disagree": 0, "too_close_to_tell": 3}, "mean_difference": 0.0, "mean_absolute_difference_as_percent_of_the_mean_size": null, "mean_absolute_difference_in_changes_between_members_as_percent_of_their_mean_size": null}, "LAK against HSE06": {"on_each_member's_sign": {"agree": 0, "disagree": 0, "too_close_to_tell": 3}, "on_each_pair's_order": {"agree": 0, "disagree": 0, "too_close_to_tell": 3}, "mean_difference": 0.0, "mean_absolute_difference_as_percent_of_the_mean_size": null, "mean_absolute_difference_in_changes_between_members_as_percent_of_their_mean_size": null}}}, {"quantity": "the gap between the cell's own filled and empty bands, at the undoped lattice, in eV", "methods_and_checks": ["Plane-wave PAW calculations in VASP 6.6.1 (our patched build) of ordered supercells with the undoped lattice, on r²SCAN's structures (with rVV10 in a layered host), with no spin–orbit coupling. Our own script unfolds their bands onto the host's. It's over the k-points that were run, and counts the dopant's own bands. It's negative where they overlap, and isn't given where the carriers are clearly free or a band is partly filled."], "members": [{"member": "1.56% of the C sites (7.6×10²⁰ cm⁻³)", "note": "It takes the site C 2b, beside 4 Si (hexagonal). It lowers its site's symmetry to the point group m. Another site or form lies close, and the other methods might prefer it. In HSE06, r²SCAN, TASK and LAK a band edge isn't well defined.", "HSE06": 0.629, "r²SCAN": 0.347, "TASK": 0.547, "LAK": 0.567}, {"member": "2.78% of the C sites (1.3×10²¹ cm⁻³)", "note": "It takes the site C 2b, beside 4 Si (hexagonal). It lowers its site's symmetry to the point group m. Another site or form lies close, and the other methods might prefer it. In HSE06, r²SCAN, TASK and LAK a band edge isn't well defined.", "HSE06": 0.723, "r²SCAN": 0.342, "TASK": 0.562, "LAK": 0.581}, {"member": "6.25% of the C sites (3.0×10²¹ cm⁻³)", "note": "It takes the site C 2b, beside 4 Si (hexagonal). The dopant's neighbours lie only 2.36 Å from the next dopant's, so this structure and its levels may be peculiar to this array. Another site or form lies close, and the other methods might prefer it. In HSE06, r²SCAN, TASK and LAK a band edge isn't well defined.", "HSE06": 0.901, "r²SCAN": 0.525, "TASK": 0.796, "LAK": 0.814}], "agreement": {"margin": 0.01, "all methods": {"on_each_member's_sign": {"agree": 3, "disagree": 0}, "on_each_pair's_order": {"agree": 2, "disagree": 0, "too_close_to_tell": 1}}, "r²SCAN against HSE06": {"on_each_member's_sign": {"agree": 3, "disagree": 0}, "on_each_pair's_order": {"agree": 2, "disagree": 0, "too_close_to_tell": 1}, "mean_difference": -0.346, "mean_absolute_difference_as_percent_of_the_mean_size": 46.1, "mean_absolute_difference_in_changes_between_members_as_percent_of_their_mean_size": 36.4}, "TASK against HSE06": {"on_each_member's_sign": {"agree": 3, "disagree": 0}, "on_each_pair's_order": {"agree": 3, "disagree": 0}, "mean_difference": -0.116, "mean_absolute_difference_as_percent_of_the_mean_size": 15.4, "mean_absolute_difference_in_changes_between_members_as_percent_of_their_mean_size": 29.0}, "LAK against HSE06": {"on_each_member's_sign": {"agree": 3, "disagree": 0}, "on_each_pair's_order": {"agree": 3, "disagree": 0}, "mean_difference": -0.097, "mean_absolute_difference_as_percent_of_the_mean_size": 12.9, "mean_absolute_difference_in_changes_between_members_as_percent_of_their_mean_size": 29.4}}}, {"quantity": "the lattice's mean linear strain over the dopants' density, in Å³", "methods_and_checks": ["r²SCAN in VASP 6.6.1 (our patched build): the stress of an ordered supercell, relaxed at the undoped lattice, over the host's stiffness. Against measured lattices, for 17 dopants in Si, Ge, diamond, GaAs, GaSb and two oxides, the median error in the strain over the dopants' density was 0.25 Å³, or 9%, with every sign right, which passed our check. In those oxides, Nb's in SrTiO₃ was 1% too large, and Sn's in In₂O₃ 37% too small. It has no layered host."], "members": [{"member": "1.56% of the C sites (7.6×10²⁰ cm⁻³)", "note": "It takes the site C 2b, beside 4 Si (hexagonal). It lowers its site's symmetry to the point group m. Another site or form lies close, and the other methods might prefer it. In HSE06, r²SCAN, TASK and LAK a band edge isn't well defined.", "r²SCAN": 4.99}, {"member": "2.78% of the C sites (1.3×10²¹ cm⁻³)", "note": "It takes the site C 2b, beside 4 Si (hexagonal). It lowers its site's symmetry to the point group m. Another site or form lies close, and the other methods might prefer it. In HSE06, r²SCAN, TASK and LAK a band edge isn't well defined.", "r²SCAN": 4.95}, {"member": "6.25% of the C sites (3.0×10²¹ cm⁻³)", "note": "It takes the site C 2b, beside 4 Si (hexagonal). The dopant's neighbours lie only 2.36 Å from the next dopant's, so this structure and its levels may be peculiar to this array. Another site or form lies close, and the other methods might prefer it. In HSE06, r²SCAN, TASK and LAK a band edge isn't well defined.", "r²SCAN": 4.99}]}]}